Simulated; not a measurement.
{"formula": "RbCuAsCl6", "space_group": "C2", "property": "magnetic ground state among collinear orders", "method": {"name": "r²SCAN+rVV10", "program": "dft", "known_error": "On insulators without a U in our tests, it told rightly whether a magnet has a net moment or is an antiferromagnet in 124 of 135, missed measured ordered moments by 0.4 μB on average, and gave an order to 9 of 22 that really have none. Its competing phases and elements may have used any of our builds. Put on one zero, their energies agreed within 0.13 meV per atom in nine of ten, but about one magnetic run in fifty ended in another state."}, "notes": ["The moments are spins alone, and a site's is that within a sphere whose radius is about 0.4 of its atom's shortest bond.", "A label such as Cl2 counts that element's sites, in the structure's order.", "r²SCAN binds monovalent Cu in halides too weakly against divalent Cu and the metal, by 0.3 to 0.5 eV for each Cu atom in our tests against measurement. So it makes the real CuCl, CuBr and CuI unstable, and halides with less Cu too stable.", "Without a U, the gap in r²SCAN+rVV10 of a compound with moments on an open d shell can be several times too narrow."], "caution": "Some of these results are doubtful; see the notes after them.", "values": {"magnetic_order": "ferromagnetic", "kind_of_order_is_decided_in_this_method": false, "net_moment_μB_per_formula_unit": 1.0, "magnetisation_T": 0.046, "site_moments_μB": {"Cu": 0.6, "Cl2": 0.06, "Cl3": 0.08}, "list_of_orders": [{"order": "spins opposed in none of the Cu–Cu pairs at 6.48 Å and all at 6.98 Å", "energy_meV_per_magnetic_atom": -0.1}, {"order": "parallel spins", "energy_meV_per_magnetic_atom": 0}, {"order": "spins opposed in half of the Cu–Cu pairs at 6.48 Å and all at 6.98 Å", "energy_meV_per_magnetic_atom": 0.0}, {"order": "spins opposed in half of the Cu–Cu pairs at 6.48 Å and none at 6.98 Å", "energy_meV_per_magnetic_atom": 0.1}, {"order": "spins opposed in all of the Cu–Cu pairs at 6.48 Å and all at 6.98 Å", "energy_meV_per_magnetic_atom": 0.2}]}, "structure": {"cell": {"a": 6.545, "b": 11.182, "c": 6.98, "beta": 90.59}, "sites": [["Rb", "2a", 0, 0, 0], ["Cu", "2b", 0, 0.3201, 0.5], ["As", "2b", 0, 0.6705, 0.5], ["Cl", "4c", 0.1424, 0.5216, 0.3135], ["Cl", "4c", 0.2, 0.2037, 0.2765], ["Cl", "4c", 0.2349, 0.8275, 0.2964]], "relaxed_in": "r²SCAN+rVV10", "starting_structure": "a calculated one from the Alexandria database"}, "ground_state": {"method": "r²SCAN+rVV10", "program": "dft", "energy_above_hull_meV_per_atom": 86}, "notes_on_the_results": {"notes": ["By their coarse meshes of k-points, the list's energies can be several meV off.", "The lowest orders that were compared lie within 1 meV per magnetic atom of each other, so in this method the crystal would order only below about 10 K, if at all, unless other pairs of spins couple more strongly.", "The crystal's relaxation moved far from the starting structure.", "The magnetic order is undecided, since the lowest states are too close to rank with confidence. One of them has opposed spins and no net moment, and the values are for another.", "No state is clearly lower than this one, of those found from 11 collinear starts. The list's distances and energies, per Cu, are from rougher runs with fewer k-points, on the structure relaxed from parallel spins. With the full k-points, and relaxed only where that promised a gain, the best other state lies 0.1 meV per Cu lower. That is so slight that parallel spins are shown by convention. In the rougher runs, an opposed order at 0.0 meV per Cu has a gap in r²SCAN+rVV10 that is 0.08 eV wider than parallel spins'. The list leaves out further states, from +0.2 up."]}}